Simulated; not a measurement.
{"formula": "CrUF6", "space_group": "C2/m", "property": "Bader charges", "method": {"name": "r²SCAN+U (U = 1 eV on Cr and 1 eV on uranium), with Bader's analysis of the density", "program": "our DFT code", "known_error": "In our tests on over 100 crystals, our DFT code's and VASP's mean charges of an element differed by 0.01 e in the median, and by about 0.3 e at most, in perchlorates, where our DFT code's match a calculation with all the electrons."}, "notes": ["A Bader charge is not an oxidation state: in a salt it's usually smaller, and in an alloy it also counts how the atoms share the space.", "Our own script averages the atoms' charges, and gives any maximum of the density on a bond between two like atoms of a non-metal or metalloid to those atoms.", "The values leave out spin–orbit coupling.", "The remaining notes are on the crystal's structure and ground state.", "The ground state's moments on uranium are the spins alone, without the orbital moments that spin–orbit coupling brings. The real moments on uranium, and their order, may be quite different, or they may vanish.", "In our tests on five chlorides and bromides, the gap in r²SCAN with a U was up to 1.5 eV too narrow. We have tested no fluoride, whose gap may be several eV too narrow.", "r²SCAN+U can choose the wrong magnetic order, or give one to a crystal that really has none.", "With a U, an order of the d orbitals can distort a crystal far more than it really does."], "caution": "The crystal's structure or ground state is in some doubt; see the notes after the results.", "values": {"mean_charges_e": {"Cr": 1.7, "U": 2.84, "F": -0.76}, "mean_basin_volumes_Å3": {"Cr": 10.0, "U": 18.2, "F": 17.3}}, "structure": {"cell": {"a": 10.32, "b": 5.922, "c": 5.854, "beta": 124.08}, "sites": [["Cr", "2a", 0, 0, 0], ["U", "2d", 0, 0.5, 0.5], ["F", "4i", 0.2569, 0, 0.3472], ["F", "8j", 0.0413, 0.2371, 0.8084]], "relaxed_in": "r²SCAN+U (U = 1 eV on Cr and 1 eV on uranium)", "starting_structure": "a calculated one from the Alexandria database"}, "ground_state": {"method": "r²SCAN+U", "program": "our DFT code", "energy_above_hull_meV_per_atom": 85, "magnetic_order": "ferromagnetic"}, "notes_on_the_results": {"notes": ["The basins leave out 11% of the cell, where the density is under 0.001 electrons per bohr³.", "The remaining notes are on the crystal's structure and ground state.", "The crystal's relaxation moved far from the starting structure.", "The crystal's relaxation began in space group I4/mmm with 8 atoms in the primitive cell, and didn't keep that symmetry."]}, "run_times": {"this_property": ["Our DFT code, r²SCAN+U single point with Bader charges (8 atoms, 336 k-points, spin-polarised): 18 s on 16 vCPUs (Intel Xeon)."]}}